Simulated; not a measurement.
{"formula": "Mn3Nb(PO4)4", "space_group": "P1", "property": "refractive index and optical absorption", "method": {"name": "r²SCAN+U by independent particles, moved to HSE06's gap, without excitons, local fields, phonons or spin–orbit coupling", "program": "dft", "known_error": "We have no test on magnets, and in our tests on 54 other crystals with direct gaps over 1.2 eV, it missed the refractive index measured below the gap by 3% on average."}, "notes": ["HSE06 can hold up moments and open a false gap in a compound that is really a metal, as many with one d electron or a mixed valence are.", "The onsets share the error of HSE06's gap. In our tests on 44 magnetic insulators of 3d metals, HSE06 missed the measured gap, mostly an edge of absorption, by 0.7 eV on average, and was usually too wide.", "The remaining notes are on the crystal's structure and ground state.", "In our tests on oxides, the gap in r²SCAN with a U missed measured ones by 0.5 eV on average, and was about as often too wide as too narrow.", "r²SCAN+U can choose the wrong magnetic order, or give one to a crystal that really has none."], "caution": "Some of these results are doubtful; see the notes after them.", "structure": {"cell": {"a": 4.954, "b": 6.01, "c": 9.939, "alpha": 89.54, "beta": 88.68, "gamma": 89.56}, "sites": [["Mn", "1a", 0, 0, 0], ["Mn", "1a", 0.1394, 0.4854, 0.4407], ["Mn", "1a", 0.503, 0.4877, 0.947], ["Nb", "1a", 0.6326, 0.9805, 0.5071], ["P", "1a", 0.2264, 0.9862, 0.3189], ["P", "1a", 0.4768, 0.9753, 0.8244], ["P", "1a", 0.646, 0.4791, 0.6388], ["P", "1a", 0.9529, 0.4956, 0.1236], ["O", "1a", 0.2454, 0.9928, 0.1717], ["O", "1a", 0.2611, 0.4816, 0.0937], ["O", "1a", 0.3306, 0.176, 0.8851], ["O", "1a", 0.3362, 0.7682, 0.8848], ["O", "1a", 0.3493, 0.4816, 0.6138], ["O", "1a", 0.3779, 0.177, 0.3942], ["O", "1a", 0.3822, 0.79, 0.3907], ["O", "1a", 0.4153, 0.9756, 0.6646], ["O", "1a", 0.7264, 0.4797, 0.7839], ["O", "1a", 0.7779, 0.9769, 0.827], ["O", "1a", 0.7854, 0.2731, 0.5641], ["O", "1a", 0.7871, 0.6825, 0.5614], ["O", "1a", 0.8, 0.3051, 0.0514], ["O", "1a", 0.8178, 0.7048, 0.0668], ["O", "1a", 0.9228, 0.475, 0.2764], ["O", "1a", 0.9339, 0.9815, 0.3764]], "relaxed_in": "r²SCAN+U (U = 1.7 eV on Mn)", "starting_structure": "a calculated one from the Materials Project"}, "values": {"refractive_index_at_long_wavelengths": 1.88, "electronic_permittivity": 3.54, "refractive_index_at_589_nm": 2.06, "refractive_index_at_589_nm_by_polarisation": {"at 43° from a": 1.9, "at 13° from c": 2.07, "at 41° from b": 2.21}, "birefringence_at_long_wavelengths": 0.132, "birefringence_at_589_nm": 0.305, "abbe_number": null, "onset_of_direct_absorption_at_1_per_μm_eV": 1.76, "onset_above_band_gap_eV": 0.02, "onset_of_direct_absorption_at_10_per_μm_eV": 2.25, "direct_absorption_at_589_nm_per_μm": 0, "efficiency_of_an_ideal_solar_cell_0.5_μm_thick_by_direct_absorption_percent": 16.7}, "ground_state": {"method": "r²SCAN+U", "program": "dft", "energy_above_hull_meV_per_atom": 69, "magnetic_order": "antiferromagnetic"}, "notes_on_the_results": {"notes": ["Every transition is moved up by 1.18 eV, which makes the least direct gap 1.76 eV, as in HSE06. The band gap in HSE06 is 1.74 eV, and without phonons nothing is absorbed between the two.", "The transition across r²SCAN+U's least direct gap is forbidden or nearly so: its Kane energy 2|p|²/m is under 0.01 eV. No transition at that point up to 3.0 eV higher has a mean Kane energy of 1 eV.", "The polarisations' onsets lie close together: their spread, from where one reaches 1 per μm to where all do, is 0.05 eV.", "Up to 9 eV, the mean ε₂, smoothed by 0.1 eV, has 5 peaks, of which the lowest in energy and the most prominent are 1.3 at 2.3 eV, 1.4 at 3.5 eV, 2.0 at 5.6 eV and 1.8 at 6.8 eV.", "The mean index rises by 0.0864 from 656 to 486 nm, for an Abbe number of 12.4, which doesn't count, since the crystal absorbs at or near those wavelengths.", "Sunlight (AM1.5G) offers 21.4 mA/cm² above the band gap of 1.74 eV, of which a film 500 nm thick on a mirror, with no reflection at its front, absorbs 12.7. With only the radiative loss of a perfect absorber with that gap, a film's efficiency would be 16.7%. That is as uncertain as the absorption near the edge.", "The shift exceeds the gap that it corrects, so the strength of the absorption near the edge is uncertain. Where that absorption is strong, the index is uncertain too, even at long wavelengths. In a magnet one shift for all transitions is crude, and those within an ion's own shell, which colour many such crystals, are missing.", "The remaining notes are on the crystal's structure and ground state.", "The crystal's relaxation began in space group Pm with 24 atoms in the primitive cell, and didn't keep that symmetry."]}, "run_times": {"this_property": ["HSE06 single point with band energies (48 atoms, 18 k-points, bands at 6 k-points, spin-polarised): 3.5 min on 32 vCPUs (AMD EPYC).", "r²SCAN+U single point with independent-particle optics (48 atoms, 64 k-points, 346 bands, k·p interpolation between the k-points, spin-polarised): 5.8 min on 16 vCPUs (AMD EPYC).", "r²SCAN+U single point with independent-particle optics (48 atoms, 64 k-points, 1 k-point for the optics, 100 empty bands, spin-polarised): 2.3 min on 16 vCPUs (AMD EPYC).", "Together these used 4.0 vCPU-hours."]}}